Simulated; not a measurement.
{"formula": "ZrPdAgZn", "space_group": "F-43m", "property": "plasma frequency and Fermi velocity", "method": {"name": "r²SCAN", "program": "The DFT code and BoltzTraP2 26.3.1", "known_error": "In our tests on 28 metals, its plasma frequencies missed the measured ones by 13% in the median and were mostly too high, most of all in the magnets Fe and FeSn, at 1.7 and 2.6 times the measured."}, "notes": ["BoltzTraP2 interpolated the bands from 624 irreducible k-points. The sums over the Fermi surface are at 300 K, without spin–orbit coupling. The plasma frequency is Drude's, unscreened. All electrons are taken to have one mean free path λ, which isn't calculated. Correlations that make electrons heavier are left out."], "values": {"plasma_frequency_eV": 4.58, "rms_fermi_velocity_1e5_m_per_s": 4.44, "resistivity_times_mean_free_path_1e-16_ohm_m2": 11.2}, "structure": {"cell": {"a": 6.475}, "sites": [["Zr", "4a", 0, 0, 0], ["Pd", "4c", 0.25, 0.25, 0.25], ["Ag", "4d", 0.75, 0.75, 0.75], ["Zn", "4b", 0.5, 0.5, 0.5]], "relaxed_in": "r²SCAN", "starting_structure": "a calculated one from the Open Quantum Materials Database"}, "ground_state": {"method": "r²SCAN", "program": "dft", "energy_above_hull_meV_per_atom": 100, "magnetic_order": "none"}, "notes_on_the_results": {"notes": ["On their own k-mesh, these sums have 0.69 states per eV and atom at the Fermi level."]}, "run_times": {"this_property": ["r²SCAN single point with band energies, 7 runs (4 atoms, 9×9×9 k-mesh): from 10 s (bands at 47 k-points) to 48 s (bands at 320 k-points) on 4 vCPUs, summing to 2.7 min.", "BoltzTraP2, band interpolation and Boltzmann transport, 4 runs (4 atoms, 4 bands): from 6 s (47 irreducible k-points) to 11 s (624 irreducible k-points) on 4 vCPUs (AMD EPYC), summing to 30 s.", "Together these used 13 vCPU-minutes."]}}